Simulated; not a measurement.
{"formula": "AgZn2InTe4", "space_group": "I-42m", "property": "point defect", "of": {"defect": "interstitial H"}, "method": {"name": "r²SCAN+rVV10 supercell at one k-point, searched from several starting structures in PBEsol, corrected for its size, and set against HSE06's band edges", "program": "VASP 6.6.1, with our DFT code for the band edges and the permittivity, and pydefect 0.10.1 for the correction", "known_error": "Hydrogen's levels were 0.07 eV from measured ones on average in eight semiconductors; formation energies were 0.5 eV off for Schottky and Frenkel pairs, nearly all in halides, and a like calculation of neutral oxygen vacancies was 0.8 eV off."}, "notes": ["Charges from +1 to −1 were calculated, in a supercell of 48 atoms whose images lie 11.7 Å apart. There, at one mean-value k-point, away from Γ, VASP relaxed ten defect structures with PBEsol, and then, with r²SCAN+rVV10, the best at each charge that the defect held. A relaxation stops, often at its first step in the second functional, once it is predicted to gain under 4 meV more in the first or 8 meV in the second, and that gain is counted. One that runs out of steps may have up to 50 meV left. The size correction (after Kumagai and Oba) uses a static permittivity of 11.1 to 11.4 by axis.", "H₂ is taken as no richer than at 1000 K and 1 bar, and all else is at 0 K.", "Only its likeliest places were calculated, so a lower one may have been missed. Only the nearest neighbours are listed, so longer bonds may be left out.", "The remaining notes are on the crystal's structure and ground state.", "r²SCAN+rVV10 puts Cu's and Ag's filled d levels too high, so such a compound's gap is typically 0.6 to 1.1 eV too narrow, and can close.", "With spin–orbit coupling a gap in r²SCAN+rVV10 is usually too narrow, so it needn't be nearer the real one than the gap without."], "values": {"host_band_gap_eV": 1.53, "stable_charges": [1, -1], "transition_levels": [{"charges": "+1/-1", "above_valence_band_eV": 0.86, "below_conduction_band_eV": 0.67}], "formation_energy_with_fermi_level_at_valence_band_top_eV": {"+1": 1.17, "-1": 2.89}, "formation_energy_with_fermi_level_in_mid_gap_eV": 1.93, "growth_for_these_energies": {"favours_the_defect": "most", "chemical_potentials_from_elements_at_0_K_eV": {"H": -0.71}, "in_equilibrium_with": ["H₂ gas at 1000 K and 1 bar"]}}, "structure": {"cell": {"a": 6.259, "c": 12.526}, "sites": [["Ag", "2a", 0, 0, 0], ["Zn", "4d", 0, 0.5, 0.25], ["In", "2b", 0, 0, 0.5], ["Te", "8i", 0.2472, 0.2472, 0.1335]], "relaxed_in": "r²SCAN+rVV10", "starting_structure": "a calculated one from the Materials Project"}, "ground_state": {"method": "r²SCAN+rVV10", "program": "our DFT code", "energy_above_hull_meV_per_atom": 10, "magnetic_order": "none"}, "notes_on_the_results": {"notes": ["Aligned by the mean electrostatic potential, HSE06's valence-band top lies 0.26 eV below r²SCAN+rVV10's, and its conduction-band bottom 0.20 eV above r²SCAN+rVV10's, whose gap is 1.07 eV with the supercell's settings. These values leave out spin–orbit coupling, which narrows the ground state's gap by 0.24 eV. Unless it is said below, a deep level stays put while those edges move, so its depth changes by that edge's shift.", "The level (+1/−1) takes more than one electron at once (negative U), and there the charge 0 lies 0.66 eV higher by a hydrogen-like estimate.", "At a charge of +1, it has 1 Te at 1.74 Å and 1 Ag at 1.89 Å. At a charge of −1, it has 1 Zn at 1.62 Å and 1 In at 2.09 Å, and one Zn atom has moved 1.2 Å towards it."]}, "run_times": {"this_property": ["Our DFT code, r²SCAN single point, 2 runs (8 atoms): 7 s (36 k-points) and 28 s (147 k-points) on 4 vCPUs.", "Our DFT code, r²SCAN single point with band energies, 2 runs (8 atoms, 36 k-points): 11 s (bands at 10 k-points) and 14 s (bands at 39 k-points) on 4 vCPUs (Intel Xeon 6975P-C).", "Our DFT code, HSE06 single point with band energies (8 atoms, 75 k-points, bands at 3 k-points): 88 s on 16 vCPUs (AMD EPYC).", "Our DFT code, r²SCAN single point with band energies (8 atoms, 75 k-points, bands at 4 k-points): 11 s on 4 vCPUs (AMD EPYC).", "Our DFT code, r²SCAN DFPT Γ-point phonons, permittivity and Born charges with their ground state (8 atoms, 5×5×5 k-mesh, 7×7×7 k-mesh for the density and further k-points of its own for the field's response): 1.7 min on 16 vCPUs (AMD EPYC).", "pydefect, finite-size charge corrections, 11 runs: 2 to 3 s each on 4 vCPUs (AMD EPYC), summing to 28 s.", "Its runs, timed or not, include those on the perfect crystal, and any on an element, but not those behind its hull of competing phases."]}}